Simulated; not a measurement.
{"formula": "Cs4KPu3Cl12", "space_group": "Im-3m", "property": "magnetic ground state among collinear orders", "method": {"name": "r²SCAN+rVV10", "program": "dft", "known_error": "On compounds of Ce, Yb and the actinides in our tests, it told rightly whether a magnet has a net moment or is an antiferromagnet in 29 of 41, and gave moments to 30 of 43 that have no magnetic order."}, "notes": ["The moments are spins alone, and a site's is that within a sphere whose radius is about 0.4 of its atom's shortest bond.", "The values with spin–orbit coupling rest on a further run, with no atom moved and the spins started along c. All the others leave it out. A small change in an actinide's spin doesn't show that the coupling matters little.", "The polarisation is averaged over about 0.1 eV.", "A partly filled 5f shell has several states in r²SCAN, and a calculation can end in one that is up to 0.1 eV per atom above the lowest, with another gap and another ranking of the magnetic orders. In our tests, r²SCAN's volumes for metals with moments on plutonium ran from 6% too small to 10% too large. In our tests, r²SCAN put plutonium's dihalides, Pu₂Cl₅ and Pu₂Br₅ 50 to 150 meV per atom below mixtures of the metal and the trihalide. That is doubtful, since a study of the phase diagram of Pu and PuCl₃ found no lower chloride (Los Alamos report LADC-5728).", "The moments on plutonium are the spins alone, without the orbital moment, which opposes the spin and is usually as large or larger. The real moments on plutonium, and their order, may be quite different, and in many such metals they vanish. With five 5f electrons plutonium's real moment is about 1 μB at most, and with six it is zero, so a larger spin here doesn't mean a larger real moment.", "The fillings of the 5f orbitals in these states weren't compared, so some of the difference between them may not be a coupling of the spins.", "Without a U, r²SCAN+rVV10 can turn an insulating oxide or halide with moments into a metal.", "r²SCAN+rVV10 can give a metal moments that are too large, or that the real one lacks, and can choose the wrong order."], "caution": "Some of these results are doubtful; see the notes after them.", "values": {"magnetic_order": "ferromagnetic", "kind_of_order_is_decided_in_this_method": true, "net_moment_μB_per_formula_unit": 17.0, "magnetisation_T": 0.28, "site_moments_μB": {"Pu": 5.15}, "spin_polarisation_at_fermi_level_percent": 100, "whole_band_gap_of_the_insulating_spin_eV": 5.74, "with_spin_orbit": {"sizes_of_spin_moments_μB": {"Pu": 4.99}, "net_spin_moment_μB_per_formula_unit": 16.59}, "without_it_on_the_same_k_points": {"sizes_of_spin_moments_μB": {"Pu": 5.15}, "net_spin_moment_μB_per_formula_unit": 17.0}, "list_of_orders_from_another_structure_or_filling": [{"order": "parallel spins", "energy_meV_per_magnetic_atom": 0}, {"order": "spins opposed in all of the Pu–Pu pairs at 5.60 Å", "energy_meV_per_magnetic_atom": 40}, {"order": "spins opposed in 2/3 of the Pu–Pu pairs at 5.60 Å", "energy_meV_per_magnetic_atom": 70}]}, "structure": {"cell": {"a": 11.196}, "sites": [["Cs", "8c", 0.25, 0.25, 0.25], ["K", "2a", 0, 0, 0], ["Pu", "6b", 0, 0.5, 0.5], ["Cl", "12d", 0.25, 0, 0.5], ["Cl", "12e", 0.2581, 0, 0]], "relaxed_in": "r²SCAN+rVV10", "starting_structure": "a calculated one from the Alexandria database"}, "ground_state": {"method": "r²SCAN+rVV10", "program": "dft", "energy_above_hull_meV_per_atom": 20}, "notes_on_the_results": {"notes": ["By their coarse meshes of k-points, the list's energies can be several meV off.", "The runs in the list of orders had another structure, spin state or filling of the orbitals than the ground state, so their energies don't measure the coupling of its spins.", "The pairs that Cl bridges at over 140° are Pu–Cl–Pu at 5.60 Å (180°).", "This is the lowest state found from 11 collinear starts. The list's distances and energies, per Pu, are from rougher runs with fewer k-points, on one structure close to the final one. With the full k-points, the best other state (spins opposed in 2/3 of the pairs at 5.60 Å) lies 32 meV per Pu higher.", "Parallel spins gain 37 meV per Pu on leaving the crystal's symmetry, under which the electrons share a degenerate level's orbitals equally. That comes from filling some of those orbitals rather than others, together with the distortion, and mostly from the filling if the atoms hardly move.", "Spin–orbit coupling, which the search of orders leaves out, splits an f shell's levels by itself, so the real crystal may gain nothing by distorting.", "A distortion to a lower symmetry strains the crystal by up to 1.5%, which is averaged out in the structure that is given.", "It is a half-metal, with its gap in the minority spin. DFT can miss strong correlation in the 5f bands of plutonium, so the real states at the Fermi level may be quite different."]}}